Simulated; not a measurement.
{"formula": "MgZn2O3", "space_group": "Immm", "property": "spin–orbit splittings at the band edges", "method": {"name": "r²SCAN with spin–orbit coupling", "program": "dft", "known_error": "In our tests on 11 semiconductors with no atom heavier than tellurium, r²SCAN's split-off energies were typically 5% under the measured ones (in Carrier and Wei, arXiv:cond-mat/0403409), while its gaps are usually too narrow, and its spin splittings have had only one test against measurement (Sakano et al., arXiv:1205.3005)."}, "notes": ["The bands, and so the gap, were made self-consistent with spin–orbit coupling, with no atom moved.", "The crystal has an inversion, which with time reversal keeps every level twofold, so no band's spins are split.", "Coordinates of k are in the reciprocal axes of the conventional cell.", "The remaining notes are on the crystal's structure and ground state.", "The gap of an oxide of Zn, Cd, In or tetravalent Sn in r²SCAN is often half the real one."], "caution": "The crystal's structure or ground state is in some doubt; see the notes after the results.", "structure": {"cell": {"a": 3.007, "b": 4.246, "c": 9.005}, "sites": [["Mg", "2a", 0, 0, 0], ["Zn", "4i", 0, 0, 0.3324], ["O", "2d", 0.5, 0, 0.5], ["O", "4j", 0.5, 0, 0.1633]], "relaxed_in": "r²SCAN", "starting_structure": "a calculated one from the Alexandria database"}, "values": {"r²SCAN_gap_without_the_coupling_eV": 2.41, "r²SCAN_gap_with_the_coupling_eV": 2.41, "valence_top_at": "near k = (0.03, 0.57, 0)", "conduction_bottom_at": "Γ", "valence_spin_splitting_meV": 0, "valence_spin_splitting_coefficient_α_eV_Å": 0, "conduction_spin_splitting_meV": 0, "conduction_spin_splitting_coefficient_α_eV_Å": 0}, "measured": ["Measured on MgZn2O3 (alloy, P63mc): band gap 3.99 eV (film, optical transmission)."], "ground_state": {"method": "r²SCAN", "program": "dft", "energy_above_hull_meV_per_atom": 65, "magnetic_order": "none"}, "notes_on_the_results": {"notes": ["Without the coupling, neither edge is a threefold level that lies clear of the other bands, so no split-off energy is given.", "The remaining notes are on the crystal's structure and ground state.", "Another structure of this formula, one from Alexandria in space group Cc, lies 18 meV per atom below the crystal."]}, "run_times": {"this_property": ["r²SCAN+SOC single point with band energies (6 atoms, 144 k-points, with a search for the band edges over many further k-points): 6 s on 16 vCPUs (AMD EPYC)."]}}